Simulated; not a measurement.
{"material": "amorphous SiO₂/largely crystalline HfO₂ with an oxide layer of 50% Cs and 50% Gd", "family": "dipole layers between amorphous silica and largely crystalline hafnia", "design": {"dopant": "Gd", "codopant": "Cs", "share": 50}, "added_cations_1e14_per_cm2": {"Cs": 3.63, "Gd": 3.63}, "method": "Learned potentials made this structure. NEP89 quenched the two films, and PET-MAD relaxed them, and then, with every mass set to 25 u, melted the middle of the stack at 5000 K, held it at 3200 K for 4.5 ps, cooled it to 1400 K in 9 ps and then to 100 K, and relaxed it. r²SCAN in VASP at 420 eV (PAW, Γ point, dipole correction) then relaxed it for up to 12 steps, towards 0.12 eV/Å. Atoms tagged 0 stayed where the potentials put them, and those tagged 2 moved as one body. A threshold shift is the vacuum step of a blank, which is the same stack with a layer of HfO₂, less this stack's. The learned potential is poor for open 4f shells, so it melted Y in place of Gd, and only the DFT relaxation tells the two apart. There Gd is trivalent, with its 4f electrons held in the core, so their levels are left out of the gap. Our DFT code has no PAW file of Eu, Gd or Yb with 4f in the core, so VASP calculated these cells. The undoped ones are our DFT code's.", "check_against_measurements": "This method missed its check: for six elements, differences between mean shifts were 0.32 V off, where 0.25 was allowed and predicting no change gives 0.44. That supports a large change's direction, and not its size. The other quantities are unchecked. No measured shift was compared for Cs. Measured with Gd alone, in other stacks: about −0.35 V from a cap of unknown dose, though +0.11 V without the gate's silicon overlayer (Caraveo-Frescas et al., Applied Physics Letters, 2012).", "limits": "There is no silicon channel, gate metal or fixed charge, and the layer was put at the interface by hand. The potentials have no explicit long-range electrostatics. PET-MAD's energies favour large dipoles more than r²SCAN's do, so it probably exaggerates differences between layers. The slab's free faces can set its gap. The melt's height is fixed by an assumed volume for each oxide, which the added thickness mostly repeats.", "note": "This is one small glass. Its step scatters from glass to glass by 0.6 to 1.2 V, depending on the layer, so only the mean of many is a prediction. A state's shares are of its weight inside VASP's PAW spheres, and another division would give other shares.", "zero_of_the_shifts": "The blank only adds HfO₂ to HfO₂, which should shift nothing, yet its vacuum step lies 0.26 ± 0.05 V from that of the stack with no layer, for an unknown cause. So the zero of these shifts is unsure by about that much, and those from the blank were mostly more negative than the measured ones.", "threshold_shift_of_all_cells_V": {"mean": -1.103, "standard_error": 0.09, "cells": 126, "mean_from_the_stack_with_no_layer": -0.842}, "r2SCAN": {"vacuum_step_hafnia_less_silica_eV": 0.278, "slab_gap_eV": 3.843, "highest_filled_state_shares": {"O": 0.93, "Si": 0.0, "Hf": 0.05, "Cs": 0.0, "Gd": 0.02}, "lowest_empty_state_shares": {"O": 0.54, "Si": 0.35, "Hf": 0.03, "Cs": 0.03, "Gd": 0.05}, "threshold_shift_V": -1.803, "largest_force_left_eV_per_angstrom": 0.278, "dopants": {"Cs": {"effective_coordination_number": 6.2, "oxygen_bond_angstrom": 3.187, "share_of_its_oxygens_on_Si": 0.71, "share_of_its_oxygens_on_Hf": 0.38}, "Gd": {"effective_coordination_number": 5.5, "oxygen_bond_angstrom": 2.28, "share_of_its_oxygens_on_Si": 0.35, "share_of_its_oxygens_on_Hf": 0.7}}, "Si_O_Si_bridges": 44, "oxygens_on_one_Si": 8, "O_O_bonds": 0}, "structure_from_the_learned_potentials": {"cell_angstrom": [10.5, 10.5, 30.0], "elements": "O Si Si O O O Si O O O O Si O Si Si O Si Si O O O Si Si O O O O O O O O O Si O O O Si Si O O O Si O O O O Si O Si O Si O O O O Si O O Si Si O O Si Si O O Si O Si O O O Hf O O Hf O O Hf O O O Hf Hf Hf O O Hf O O Hf O O Hf O O O Hf O O O O O O Hf Hf O O O O O O O O O O O Hf Hf O O O O O O Hf Hf O O Hf O O Hf Hf Hf O O O O Hf O Hf Hf Hf O O O Cs O Gd O Cs O O Gd Gd Gd Cs Cs O", "tags": "1101111001111010111110111011011110010100000000110000011001111100100100001221221122211221221112221111111221112112122212211121221222112222211112211111111111111111", "positions_angstrom": [[1.084, 2.414, 9.905], [1.656, 8.072, 9.486], [0.545, 3.571, 8.902], [10.02, 2.498, 12.155], [0.107, 4.744, 10.045], [7.88, 4.016, 12.509], [5.835, 1.46, 11.89], [4.433, 6.752, 5.315], [5.133, 9.379, 5.811], [7.313, 9.949, 9.777], [4.831, 5.514, 9.535], [10.0, 6.178, 10.58], [10.278, 9.312, 16.15], [8.955, 9.348, 6.952], [7.391, 1.464, 15.358], [5.259, 4.156, 5.371], [10.283, 7.61, 13.337], [8.804, 8.933, 15.604], [0.879, 7.128, 14.403], [5.332, 1.27, 10.331], [5.692, 5.585, 12.424], [8.358, 6.497, 8.205], [1.754, 9.596, 12.149], [5.428, 3.004, 12.235], [1.49, 0.713, 11.91], [4.256, 7.725, 7.752], [8.59, 6.41, 9.811], [9.949, 6.409, 12.199], [6.817, 6.023, 8.129], [5.857, 1.333, 15.082], [8.922, 8.116, 14.165], [8.118, 10.462, 15.578], [6.314, 0.693, 9.235], [9.848, 2.943, 7.928], [9.446, 10.3, 8.166], [3.339, 9.232, 19.742], [4.066, 5.213, 5.749], [0.361, 1.554, 11.133], [5.896, 3.523, 7.781], [5.955, 1.586, 5.856], [10.474, 4.151, 5.638], [6.244, 3.152, 6.235], [1.408, 8.662, 7.989], [2.59, 8.597, 5.748], [10.284, 9.016, 6.026], [8.441, 7.936, 7.525], [6.4, 4.318, 11.843], [9.759, 0.564, 10.514], [6.064, 0.06, 6.469], [7.864, 3.404, 6.049], [1.165, 8.214, 6.456], [2.559, 4.74, 5.301], [1.379, 4.453, 7.805], [7.646, 1.608, 8.899], [0.313, 8.904, 12.488], [1.242, 4.994, 6.253], [0.971, 6.608, 6.284], [2.618, 6.742, 9.451], [8.468, 2.52, 12.687], [8.636, 0.384, 9.403], [2.775, 9.291, 13.336], [6.771, 4.175, 10.215], [9.262, 3.897, 6.713], [3.867, 6.323, 8.542], [2.225, 9.068, 10.629], [5.434, 0.229, 7.969], [4.122, 8.143, 6.154], [0.282, 7.456, 9.99], [6.134, 4.733, 8.843], [9.126, 5.378, 7.355], [7.634, 10.082, 6.312], [3.843, 5.244, 7.348], [2.112, 1.613, 17.146], [5.595, 7.69, 22.882], [5.594, 10.414, 22.688], [2.018, 0.297, 20.275], [9.095, 7.69, 22.88], [7.347, 5.204, 24.643], [9.04, 5.634, 20.368], [9.121, 2.335, 18.761], [9.097, 10.413, 22.689], [0.344, 2.763, 24.693], [9.095, 3.911, 24.27], [9.142, 2.422, 20.665], [4.305, 8.498, 18.038], [3.844, 5.205, 24.643], [9.093, 2.44, 22.88], [7.369, 3.448, 18.437], [3.844, 8.013, 24.695], [7.344, 2.762, 24.699], [9.282, 9.449, 20.689], [0.792, 9.062, 20.517], [7.58, 1.099, 21.131], [9.096, 9.16, 24.272], [0.345, 8.012, 24.695], [0.346, 10.455, 24.646], [7.723, 2.319, 16.688], [1.908, 4.336, 20.655], [2.176, 2.436, 19.589], [3.605, 6.745, 20.991], [7.183, 9.053, 20.643], [9.106, 7.612, 19.635], [0.148, 1.018, 21.05], [0.344, 5.205, 24.643], [2.095, 3.91, 24.27], [7.431, 8.296, 18.67], [1.943, 5.525, 19.163], [5.842, 9.756, 18.524], [7.345, 10.453, 24.646], [4.006, 1.063, 20.835], [5.674, 7.153, 18.574], [9.096, 5.164, 22.686], [7.708, 3.832, 20.475], [2.096, 10.413, 22.688], [5.595, 5.164, 22.687], [5.595, 2.439, 22.883], [7.355, 6.392, 21.107], [5.595, 3.911, 24.27], [7.344, 6.575, 23.17], [10.417, 3.937, 20.702], [8.395, 5.2, 18.446], [8.381, 2.134, 14.237], [2.095, 2.439, 22.881], [5.552, 4.297, 18.604], [3.845, 2.763, 24.696], [3.844, 1.324, 23.171], [4.295, 2.752, 19.263], [7.345, 8.012, 24.697], [2.094, 5.164, 22.687], [2.095, 9.16, 24.271], [0.464, 6.419, 21.071], [8.778, 10.034, 18.875], [0.344, 6.574, 23.169], [5.596, 9.161, 24.272], [0.343, 1.324, 23.17], [2.094, 7.691, 22.879], [3.845, 10.454, 24.647], [3.743, 2.651, 17.364], [1.286, 0.282, 18.381], [1.997, 7.442, 19.959], [6.075, 1.82, 19.218], [7.344, 1.325, 23.172], [3.844, 6.575, 23.169], [5.914, 0.163, 20.404], [2.345, 7.791, 17.861], [7.495, 1.476, 11.883], [7.916, 8.112, 16.675], [2.802, 4.69, 12.262], [2.55, 0.276, 15.763], [5.441, 5.632, 20.372], [4.239, 8.638, 16.041], [5.547, 8.132, 11.289], [3.928, 4.023, 20.755], [0.484, 2.325, 16.483], [4.365, 10.378, 14.63], [1.845, 8.629, 15.8], [9.618, 0.832, 17.305], [0.27, 5.17, 16.72], [6.181, 5.772, 15.513], [5.204, 0.251, 12.67]]}, "structure_after_r2SCAN": {"cell_angstrom": [10.5, 10.5, 30.0], "elements": "O Si Si O O O Si O O O O Si O Si Si O Si Si O O O Si Si O O O O O O O O O Si O O O Si Si O O O Si O O O O Si O Si O Si O O O O Si O O Si Si O O Si Si O O Si O Si O O O Hf O O Hf O O Hf O O O Hf Hf Hf O O Hf O O Hf O O Hf O O O Hf O O O O O O Hf Hf O O O O O O O O O O O Hf Hf O O O O O O Hf Hf O O Hf O O Hf Hf Hf O O O O Hf O Hf Hf Hf O O O Cs O Gd O Cs O O Gd Gd Gd Cs Cs O", "tags": "1101111001111010111110111011011110010100000000110000011001111100100100001221221122211221221112221111111221112112122212211121221222112222211112211111111111111111", "positions_angstrom": [[1.127, 2.387, 9.843], [1.666, 8.087, 9.485], [0.545, 3.571, 8.902], [10.031, 2.586, 11.975], [0.113, 4.732, 10.004], [7.883, 4.002, 12.574], [5.784, 1.562, 11.865], [4.433, 6.752, 5.315], [5.133, 9.379, 5.811], [7.294, 9.995, 9.792], [4.828, 5.504, 9.53], [10.032, 6.163, 10.538], [10.486, 9.028, 16.004], [8.955, 9.348, 6.952], [7.725, 1.284, 15.199], [5.259, 4.156, 5.371], [10.455, 7.493, 13.264], [8.991, 8.701, 15.494], [1.117, 6.988, 14.239], [5.34, 1.392, 10.277], [5.801, 5.688, 12.395], [8.358, 6.497, 8.205], [1.824, 9.6, 12.141], [5.408, 3.114, 12.201], [1.481, 0.706, 11.905], [4.256, 7.725, 7.752], [8.608, 6.408, 9.803], [10.071, 6.315, 12.144], [6.817, 6.023, 8.129], [6.219, 1.33, 14.791], [9.063, 7.895, 14.061], [8.335, 10.233, 15.394], [6.31, 0.739, 9.224], [9.848, 2.943, 7.928], [9.446, 10.3, 8.166], [3.724, 8.876, 19.57], [4.066, 5.213, 5.749], [0.396, 1.555, 11.078], [5.896, 3.523, 7.781], [5.955, 1.586, 5.856], [10.474, 4.151, 5.638], [6.244, 3.152, 6.235], [1.408, 8.662, 7.989], [2.59, 8.597, 5.748], [10.284, 9.016, 6.026], [8.441, 7.936, 7.525], [6.444, 4.376, 11.84], [9.764, 0.566, 10.496], [6.064, 0.06, 6.469], [7.864, 3.404, 6.049], [1.165, 8.214, 6.456], [2.559, 4.74, 5.301], [1.379, 4.453, 7.805], [7.656, 1.622, 8.843], [0.412, 8.836, 12.45], [1.242, 4.994, 6.253], [0.971, 6.608, 6.284], [2.627, 6.755, 9.449], [8.528, 2.515, 12.62], [8.632, 0.401, 9.395], [2.88, 9.297, 13.294], [6.812, 4.2, 10.21], [9.262, 3.897, 6.713], [3.867, 6.323, 8.542], [2.26, 9.096, 10.595], [5.434, 0.229, 7.969], [4.122, 8.143, 6.154], [0.288, 7.455, 9.949], [6.134, 4.733, 8.843], [9.126, 5.378, 7.355], [7.634, 10.082, 6.312], [3.843, 5.244, 7.348], [2.392, 1.446, 17.235], [6.061, 7.325, 22.71], [6.06, 10.048, 22.516], [2.437, -0.08, 20.132], [9.56, 7.324, 22.708], [7.812, 4.838, 24.471], [9.489, 5.298, 20.214], [9.45, 1.948, 18.668], [9.563, 10.048, 22.517], [0.81, 2.398, 24.521], [9.561, 3.545, 24.098], [9.594, 2.111, 20.548], [4.72, 8.214, 17.881], [4.31, 4.839, 24.471], [9.559, 2.074, 22.708], [7.791, 3.11, 18.333], [4.31, 7.647, 24.523], [7.81, 2.397, 24.526], [9.728, 9.121, 20.528], [1.233, 8.708, 20.386], [8.062, 0.753, 20.982], [9.562, 8.794, 24.1], [0.811, 7.646, 24.523], [0.812, 10.089, 24.474], [8.083, 2.061, 16.563], [2.353, 4.076, 20.484], [2.623, 2.083, 19.332], [4.001, 6.364, 20.821], [7.647, 8.72, 20.527], [9.57, 7.271, 19.489], [0.6, 0.69, 20.887], [0.81, 4.839, 24.471], [2.561, 3.544, 24.098], [7.838, 7.941, 18.604], [2.398, 5.199, 18.944], [6.251, 9.413, 18.462], [7.81, 10.087, 24.474], [4.445, 0.699, 20.657], [6.072, 6.83, 18.38], [9.562, 4.798, 22.514], [8.16, 3.515, 20.351], [2.562, 10.047, 22.516], [6.061, 4.799, 22.515], [6.061, 2.074, 22.711], [7.811, 6.076, 20.93], [6.061, 3.545, 24.098], [7.81, 6.21, 22.998], [10.886, 3.6, 20.447], [8.78, 4.887, 18.318], [8.736, 1.973, 14.107], [2.561, 2.073, 22.708], [5.948, 3.909, 18.399], [4.311, 2.398, 24.524], [4.31, 0.958, 22.999], [4.751, 2.361, 19.087], [7.811, 7.646, 24.525], [2.56, 4.798, 22.515], [2.561, 8.794, 24.099], [0.96, 6.032, 20.894], [9.183, 9.669, 18.719], [0.81, 6.209, 22.997], [6.062, 8.795, 24.1], [0.809, 0.958, 22.998], [2.56, 7.325, 22.707], [4.311, 10.088, 24.474], [4.28, 2.015, 17.175], [1.622, -0.077, 18.267], [2.432, 7.11, 19.771], [6.545, 1.491, 19.122], [7.81, 0.959, 23.0], [4.31, 6.21, 22.997], [6.384, -0.164, 20.29], [2.779, 7.476, 17.686], [7.451, 1.537, 11.861], [8.146, 7.857, 16.569], [2.831, 4.841, 12.322], [2.587, 0.154, 15.703], [5.876, 5.286, 20.182], [4.571, 8.626, 15.931], [5.433, 8.229, 11.331], [4.339, 3.651, 20.556], [0.813, 2.218, 16.519], [4.494, 10.511, 14.689], [2.128, 8.478, 15.725], [9.954, 0.553, 17.128], [0.587, 5.039, 16.572], [6.568, 5.45, 15.44], [5.07, 0.363, 12.582]]}, "run_times": ["melt and quench of 2 cells with the learned potential PET-MAD, 64 runs (160 atoms): 2,176 to 5,678 s each on 4 vCPUs (AMD EPYC, Intel Xeon).", "r²SCAN relaxation in VASP, 126 runs (160 atoms): 1,190 to 7,216 s each on 16 vCPUs (AMD EPYC, Intel Xeon).", "HSE06 single point in VASP, 4 runs (160 atoms): 1,273 to 1,780 s each on 16 vCPUs (AMD EPYC, Intel Xeon)."]}